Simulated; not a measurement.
{"formula": "Bi2TeO6", "space_group": "Cmce", "property": "spin–orbit splittings at the band edges", "method": {"name": "r²SCAN with spin–orbit coupling", "program": "dft", "known_error": "In our tests on 11 semiconductors with no atom heavier than tellurium, r²SCAN's split-off energies were typically 5% under the measured ones (in Carrier and Wei, arXiv:cond-mat/0403409), while its gaps are usually too narrow, and its spin splittings have had only one test against measurement (Sakano et al., arXiv:1205.3005)."}, "notes": ["The bands, and so the gap, were made self-consistent with spin–orbit coupling, with no atom moved.", "The crystal has an inversion, which with time reversal keeps every level twofold, so no band's spins are split.", "Coordinates of k are in the reciprocal axes of the conventional cell.", "The remaining notes are on the crystal's structure and ground state.", "A real form can lie above another if it is made at high pressure or temperature. DFT can also misrank two forms, as r²SCAN puts rutile above anatase, and hcp Co above bcc."], "values": {"r²SCAN_gap_without_the_coupling_eV": 2.04, "r²SCAN_gap_with_the_coupling_eV": 2.03, "valence_top_at": "near k = (0.2, 0.99, 0.15)", "conduction_bottom_at": "zone-boundary point k = (0, 1, 0)", "valence_spin_splitting_meV": 0, "valence_spin_splitting_coefficient_α_eV_Å": 0, "conduction_spin_splitting_meV": 0, "conduction_spin_splitting_coefficient_α_eV_Å": 0}, "structure": {"cell": {"a": 5.387, "b": 16.665, "c": 5.386}, "sites": [["Bi", "8f", 0, 0.1729, 0.4869], ["Te", "4a", 0, 0, 0], ["O", "8e", 0.25, 0.2483, 0.25], ["O", "8e", 0.25, 0.4721, 0.25], ["O", "8f", 0, 0.1094, 0.0778]], "relaxed_in": "r²SCAN", "starting_structure": "a calculated one from the Materials Project"}, "ground_state": {"method": "r²SCAN", "program": "dft", "energy_above_hull_meV_per_atom": 8, "magnetic_order": "none"}, "notes_on_the_results": {"notes": ["Without the coupling, neither edge is a threefold level that lies clear of the other bands, so no split-off energy is given.", "The remaining notes are on the crystal's structure and ground state.", "The crystal lies 8 meV per atom above another structure of this formula, one from our own calculations in space group P2_1/c.", "Without spin–orbit coupling, a wide gap in r²SCAN of an oxide of Bi is typically within about 10% of the measured edge of absorption."]}, "run_times": {"this_property": ["r²SCAN+SOC single point with band energies (18 atoms, 36 k-points, with a search for the band edges): 6.4 min on 16 vCPUs (Intel Xeon)."]}}